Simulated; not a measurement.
{"material": "amorphous GeSiO₄ on Si", "family": "amorphous insulators on silicon, germanium and other cubic channels", "design": {"channel": "Si", "host": "Ge", "guest": "Si", "share": 0.5, "nitrogen": 0}, "what": "one periodic stack of amorphous GeSiO₄ and Si(001), with two interfaces", "formula": "Ge21O100Si109", "method": "A stack is periodic, with two abrupt interfaces on Si(001), and has no native oxide, interlayer, hydrogen or fixed charge. The insulator has just enough extra anions to take the electrons of the faces' cut bonds. The insulator was melted and quenched between the faces by the learned potential PET-MAD, with every mass set to 25 u, under restraints that keep the channel whole, its back bonds free of anions, the anions apart and the film unpolarised. Then r²SCAN relaxed it for up to about eight steps at one k-point, with the channel's inner planes held, and lined up the two sides by the potentials at their atoms. The insulator's edges are medians over 6 cells of the glass alone, which PET-MAD quenched and r²SCAN relaxed. They are from PBE0 with 1/ε∞ of exact exchange, in one snapshot of PET-MAD's zero-point and 300 K vibrations. The channel's edges are HSE06's at r²SCAN's lattice, with the valence edge raised as spin–orbit coupling raises r²SCAN's. The code is our DFT code, but for the channel's lattice and spin–orbit shift and the glass's ε∞, which are VASP's.", "check_against_measurements": {"summary": "This method failed its check, against internal photoemission from one group on 12 channels and photoemission from seven groups on silicon. Between channels, a change in the insulator's conduction edge over the channel's valence edge was 0.68 eV off (root mean square), where 0.5 was allowed and predicting no change gives 0.70. A change of insulator was 0.69 eV off for electrons, against 0.64, and 0.87 for holes, against 0.92. Without silica, both were about twice as far off as predicting no change. Against internal photoemission, the conduction edges of insulators other than silica lay 0.5 eV too low on silicon, on average, and 0.5 eV too high on germanium. Barriers for holes were 0.7 eV too high on average, and Al₂O₃'s and HfO₂'s on silicon 0.9 to 2.3 eV too high. Nine of the alloy channels weren't compared, SiGe among them. The channel's gap, which the barrier for electrons subtracts, is unchecked, as are the density, the permittivity and the bonds.", "properties": {}}, "caveats": ["The potential feels no long-range field, and it sets where the ions near the interface end up, and so the interface's dipole. Melting eight pairs again in r²SCAN moved their mean barriers by up to 0.7 eV, and the standard errors leave that out.", "A stack has a gap if r²SCAN gives it over 0.3 eV at its one k-point. The others are averaged in, and the mean is unsound if they are the majority.", "By our own rule, a cell is partly crystallised if its cations' strongest Bragg peak is over half a perfect crystal's. Glassy ones have 0.15 to 0.4 of it, and some lie between.", "The hybrid's gaps of these glasses can miss those of real films by about 2 eV either way. Silica's is 9.9 eV against a measured 8.9 (Afanas'ev and Stesmans, 2000)."], "against_photoemission": "This very pair wasn't compared. In the check's Si₀.₆Hf₀.₄O₂ on Si, the insulator's conduction edge over the channel's valence edge is 0.28 eV above one group's measured value, and the barrier for holes is 1.22 eV above one group's measured value. In the check's SiO₂ on Si, the insulator's conduction edge over the channel's valence edge is 0.11 eV below the median of 3 series of measurements (whose values span 0.2 eV), and the barrier for holes is 1.13 eV above the median of 5 series of measurements (whose values span 0.5 eV). This design may miss by another amount.", "this_stack": {"electron_barrier_ev": null, "hole_barrier_ev": null, "r2scan_gap_at_one_k_point_ev": 0.14}, "mean_of_all_stacks": {"electron_barrier_ev": null, "hole_barrier_ev": null, "percent_with_a_gap": 0.0}, "partly_crystallised": false, "strongest_bragg_peak_of_the_cations": 0.229, "mean_atom_of_the_channel_faces": {"bonds_to_insulator_anions": 2.125, "bonds_to_insulator_cations": 0.0, "bonds_along_the_face": 0.0, "share_with_under_four_bonds": 0.0}, "largest_force_left_ev_angstrom": 0.235, "quench_ps": 14.1, "structure_from_learned_potential": {"lattice_angstrom": [[10.88, 0.0, 0.0], [0.0, 10.88, 0.0], [0.0, 0.0, 33.54]], "sites_fractional": [["Si", 0.0298, 0.0266, 0.4065], ["Si", 0.2497, 0.2153, 0.4079], ["Si", 0.9876, 0.4669, 0.4025], ["Si", 0.2728, 0.77, 0.4092], ["Si", 0.4902, 0.963, 0.4099], ["Si", 0.7547, 0.2961, 0.4108], ["Si", 0.5189, 0.5241, 0.3969], ["Si", 0.7572, 0.6865, 0.4128], ["Si", 0.1383, 0.362, 0.3675], ["Si", 0.3867, 0.1113, 0.3673], ["Si", 0.1297, 0.8775, 0.3671], ["Si", 0.3685, 0.6319, 0.3641], ["Si", 0.6269, 0.3781, 0.3608], ["Si", 0.8679, 0.1319, 0.3727], ["Si", 0.6331, 0.8788, 0.3668], ["Si", 0.8862, 0.6108, 0.3635], ["Si", 0.9983, 0.2474, 0.327], ["Si", 0.2535, 0.9989, 0.3248], ["Si", 0.003, 0.7522, 0.326], ["Si", 0.2479, 0.4984, 0.3254], ["Si", 0.4992, 0.2454, 0.3251], ["Si", 0.7532, 0.0075, 0.3264], ["Si", 0.5037, 0.7513, 0.3248], ["Si", 0.753, 0.5011, 0.322], ["Si", 0.125, 0.125, 0.2838], ["Si", 0.375, 0.375, 0.2838], ["Si", 0.125, 0.625, 0.2838], ["Si", 0.375, 0.875, 0.2838], ["Si", 0.625, 0.125, 0.2838], ["Si", 0.875, 0.375, 0.2838], ["Si", 0.625, 0.625, 0.2838], ["Si", 0.875, 0.875, 0.2838], ["Si", 0.0, 0.0, 0.2433], ["Si", 0.25, 0.25, 0.2433], ["Si", 0.0, 0.5, 0.2433], ["Si", 0.25, 0.75, 0.2433], ["Si", 0.5, 0.0, 0.2433], ["Si", 0.75, 0.25, 0.2433], ["Si", 0.5, 0.5, 0.2433], ["Si", 0.75, 0.75, 0.2433], ["Si", 0.125, 0.375, 0.2027], ["Si", 0.375, 0.125, 0.2027], ["Si", 0.125, 0.875, 0.2027], ["Si", 0.375, 0.625, 0.2027], ["Si", 0.625, 0.375, 0.2027], ["Si", 0.875, 0.125, 0.2027], ["Si", 0.625, 0.875, 0.2027], ["Si", 0.875, 0.625, 0.2027], ["Si", 0.0, 0.25, 0.1622], ["Si", 0.25, 0.0, 0.1622], ["Si", 0.0, 0.75, 0.1622], ["Si", 0.25, 0.5, 0.1622], ["Si", 0.5, 0.25, 0.1622], ["Si", 0.75, 0.0, 0.1622], ["Si", 0.5, 0.75, 0.1622], ["Si", 0.75, 0.5, 0.1622], ["Si", 0.125, 0.125, 0.1216], ["Si", 0.375, 0.375, 0.1216], ["Si", 0.125, 0.625, 0.1216], ["Si", 0.375, 0.875, 0.1216], ["Si", 0.625, 0.125, 0.1216], ["Si", 0.875, 0.375, 0.1216], ["Si", 0.625, 0.625, 0.1216], ["Si", 0.875, 0.875, 0.1216], ["Si", 0.0032, 0.0014, 0.0806], ["Si", 0.2567, 0.2435, 0.0814], ["Si", 0.9978, 0.5031, 0.0804], ["Si", 0.2464, 0.7526, 0.0809], ["Si", 0.4977, 0.0038, 0.0794], ["Si", 0.7521, 0.251, 0.0799], ["Si", 0.5042, 0.4978, 0.0836], ["Si", 0.7441, 0.7552, 0.0821], ["Si", 0.1282, 0.3696, 0.0443], ["Si", 0.3837, 0.1293, 0.0356], ["Si", 0.1267, 0.8777, 0.0383], ["Si", 0.3758, 0.6209, 0.0461], ["Si", 0.6308, 0.3832, 0.0414], ["Si", 0.9, 0.1475, 0.0415], ["Si", 0.6138, 0.872, 0.0396], ["Si", 0.8728, 0.6378, 0.0422], ["Si", 0.0375, 0.243, 0.9962], ["Si", 0.2301, 0.0235, 0.9985], ["Si", 0.961, 0.7916, 0.0012], ["Si", 0.2803, 0.472, 0.0087], ["Si", 0.4974, 0.2838, 0.9978], ["Si", 0.7388, 0.941, 0.988], ["Si", 0.5015, 0.727, 0.0025], ["Si", 0.7245, 0.5396, 0.0035], ["O", 0.3761, 0.829, 0.6337], ["Si", 0.1101, 0.1046, 0.7158], ["O", 0.8749, 0.4229, 0.8976], ["O", 0.4791, 0.1092, 0.7618], ["Ge", 0.6006, 0.4282, 0.8522], ["Si", 0.1596, 0.4171, 0.5368], ["O", 0.9297, 0.5018, 0.5981], ["O", 0.7643, 0.1445, 0.8935], ["O", 0.7718, 0.6833, 0.7067], ["Si", 0.7908, 0.3627, 0.7877], ["O", 0.1518, 0.1822, 0.8143], ["O", 0.4811, 0.4648, 0.4398], ["O", 0.0347, 0.0777, 0.6755], ["O", 0.3817, 0.3775, 0.9895], ["O", 0.7177, 0.0857, 0.9762], ["O", 0.4797, 0.3429, 0.5029], ["Si", 0.1845, 0.7545, 0.8131], ["Si", 0.6556, 0.2967, 0.5994], ["O", 0.209, 0.4592, 0.7513], ["O", 0.1824, 0.9555, 0.5949], ["O", 0.7918, 0.3051, 0.5789], ["O", 0.0002, 0.7537, 0.4901], ["O", 0.3707, 0.8719, 0.8907], ["Si", 0.0094, 0.3894, 0.9133], ["Ge", 0.6521, 0.1449, 0.9325], ["O", 0.5732, 0.9875, 0.4505], ["Ge", 0.8697, 0.5525, 0.7163], ["Si", 0.2109, 0.5838, 0.9273], ["O", 0.7609, 0.8812, 0.8695], ["O", 0.1874, 0.4167, 0.6744], ["O", 0.5746, 0.2694, 0.9552], ["O", 0.6477, 0.2648, 0.6476], ["O", 0.3978, 0.058, 0.8398], ["Si", 0.5204, 0.536, 0.6205], ["Si", 0.7124, 0.6489, 0.5001], ["O", 0.6108, 0.6305, 0.991], ["O", 0.5248, 0.0763, 0.9096], ["O", 0.9959, 0.9579, 0.4477], ["O", 0.7151, 0.1027, 0.7248], ["O", 0.2149, 0.635, 0.6206], ["O", 0.7394, 0.4368, 0.8263], ["Si", 0.3108, 0.946, 0.8536], ["Si", 0.2207, 0.3527, 0.7169], ["O", 0.2144, 0.7329, 0.9275], ["Si", 0.9314, 0.3529, 0.59], ["O", 0.0208, 0.5983, 0.71], ["O", 0.7977, 0.6486, 0.5399], ["O", 0.4856, 0.5268, 0.8338], ["O", 0.3787, 0.8691, 0.4231], ["Ge", 0.7748, 0.0307, 0.855], ["O", 0.7363, 0.83, 0.4011], ["O", 0.9437, 0.7456, 0.9561], ["Ge", 0.1622, 0.6045, 0.7339], ["Si", 0.7757, 0.5224, 0.9137], ["O", 0.5047, 0.075, 0.6794], ["O", 0.8012, 0.7014, 0.6246], ["O", 0.0038, 0.3259, 0.9575], ["Si", 0.5033, 0.0916, 0.5499], ["O", 0.2545, 0.0533, 0.7141], ["O", 0.8041, 0.6592, 0.8981], ["O", 0.2141, 0.5461, 0.9733], ["O", 0.1329, 0.1322, 0.985], ["Si", 0.9554, 0.896, 0.4886], ["O", 0.2924, 0.7652, 0.5533], ["O", 0.1247, 0.5489, 0.5161], ["O", 0.785, 0.5008, 0.9615], ["O", 0.6939, 0.0646, 0.8113], ["O", 0.1337, 0.1275, 0.4205], ["Ge", 0.6498, 0.9179, 0.4907], ["Ge", 0.2721, 0.5436, 0.6585], ["O", 0.7253, 0.8636, 0.9472], ["O", 0.6444, 0.5165, 0.4973], ["O", 0.6144, 0.0168, 0.5296], ["O", 0.3563, 0.2877, 0.716], ["Ge", 0.0382, 0.9156, 0.5752], ["O", 0.9635, 0.2549, 0.6264], ["O", 0.5956, 0.6232, 0.6525], ["Ge", 0.3236, 0.8874, 0.587], ["O", 0.1738, 0.9935, 0.8684], ["O", 0.6129, 0.7633, 0.5013], ["O", 0.0637, 0.2872, 0.8831], ["O", 0.3072, 0.2246, 0.8919], ["O", 0.7976, 0.0746, 0.6531], ["O", 0.8941, 0.2573, 0.799], ["O", 0.7938, 0.6667, 0.4595], ["Ge", 0.6361, 0.1396, 0.7688], ["O", 0.8783, 0.9225, 0.0052], ["O", 0.413, 0.4754, 0.6475], ["O", 0.6718, 0.3105, 0.4524], ["Ge", 0.3027, 0.6201, 0.5765], ["Si", 0.3583, 0.259, 0.4948], ["Ge", 0.3978, 0.132, 0.7168], ["Si", 0.9378, 0.1109, 0.6392], ["O", 0.3952, 0.1358, 0.5196], ["O", 0.3303, 0.53, 0.9034], ["O", 0.8063, 0.491, 0.6715], ["O", 0.9504, 0.018, 0.6022], ["O", 0.1506, 0.721, 0.7681], ["O", 0.4339, 0.7741, 0.9617], ["O", 0.6396, 0.4781, 0.8996], ["O", 0.2296, 0.3166, 0.5101], ["Si", 0.7426, 0.6268, 0.6615], ["Si", 0.5749, 0.4088, 0.4727], ["O", 0.5458, 0.2756, 0.8533], ["O", 0.2674, 0.4658, 0.5672], ["O", 0.6213, 0.6273, 0.4091], ["O", 0.0429, 0.5348, 0.4413], ["O", 0.0055, 0.7579, 0.5805], ["O", 0.4366, 0.9963, 0.5805], ["Ge", 0.8431, 0.8073, 0.9147], ["O", 0.0605, 0.8104, 0.8341], ["O", 0.3335, 0.2376, 0.4479], ["O", 0.275, 0.9531, 0.9581], ["O", 0.2642, 0.3924, 0.8321], ["Ge", 0.4475, 0.167, 0.8743], ["Ge", 0.0061, 0.1439, 0.7976], ["Si", 0.3245, 0.8325, 0.9348], ["O", 0.2354, 0.6389, 0.8375], ["O", 0.6063, 0.4371, 0.599], ["Ge", 0.1971, 0.2688, 0.8561], ["O", 0.2268, 0.7086, 0.4517], ["O", 0.4611, 0.6221, 0.5866], ["O", 0.2783, 0.6457, 0.6998], ["O", 0.8768, 0.3794, 0.42], ["Ge", 0.886, 0.6504, 0.5832], ["O", 0.6678, 0.2971, 0.7705], ["O", 0.2895, 0.8604, 0.8149], ["Ge", 0.4703, 0.8377, 0.6741], ["Si", 0.0405, 0.9309, 0.8615], ["O", 0.8551, 0.4616, 0.7584], ["O", 0.0886, 0.5162, 0.9107], ["Ge", 0.0994, 0.6408, 0.4741], ["O", 0.0421, 0.3459, 0.5566], ["Ge", 0.3347, 0.5223, 0.8512], ["O", 0.8092, 0.9153, 0.4922], ["O", 0.0314, 0.0546, 0.755], ["O", 0.9719, 0.9067, 0.9025], ["Ge", 0.6659, 0.1318, 0.6757], ["O", 0.0244, 0.9621, 0.5259], ["O", 0.1158, 0.251, 0.7252], ["O", 0.9469, 0.0368, 0.8368], ["O", 0.5668, 0.2019, 0.5757]]}, "structure_after_r2scan": {"lattice_angstrom": [[10.88, 0.0, 0.0], [0.0, 10.88, 0.0], [0.0, 0.0, 33.54]], "sites_fractional": [["Si", 0.0244, 0.0253, 0.4081], ["Si", 0.2439, 0.2165, 0.4057], ["Si", 0.9838, 0.4751, 0.3977], ["Si", 0.2709, 0.7675, 0.4093], ["Si", 0.4903, 0.9608, 0.4088], ["Si", 0.7605, 0.2987, 0.4092], ["Si", 0.5202, 0.5236, 0.3949], ["Si", 0.7575, 0.6838, 0.4098], ["Si", 0.1356, 0.363, 0.3663], ["Si", 0.3853, 0.1111, 0.3673], ["Si", 0.1248, 0.8752, 0.3686], ["Si", 0.3659, 0.6301, 0.3639], ["Si", 0.6273, 0.3755, 0.36], ["Si", 0.868, 0.1325, 0.3725], ["Si", 0.6336, 0.8793, 0.3657], ["Si", 0.879, 0.6102, 0.3585], ["Si", 0.9974, 0.2469, 0.3264], ["Si", 0.2509, 0.9963, 0.3253], ["Si", 0.0027, 0.7524, 0.3251], ["Si", 0.2472, 0.4979, 0.3246], ["Si", 0.498, 0.2439, 0.3246], ["Si", 0.7536, 0.0079, 0.3259], ["Si", 0.5034, 0.7513, 0.3249], ["Si", 0.7474, 0.4975, 0.3199], ["Si", 0.125, 0.125, 0.2838], ["Si", 0.375, 0.375, 0.2838], ["Si", 0.125, 0.625, 0.2838], ["Si", 0.375, 0.875, 0.2838], ["Si", 0.625, 0.125, 0.2838], ["Si", 0.875, 0.375, 0.2838], ["Si", 0.625, 0.625, 0.2838], ["Si", 0.875, 0.875, 0.2838], ["Si", 0.0, 0.0, 0.2433], ["Si", 0.25, 0.25, 0.2433], ["Si", 0.0, 0.5, 0.2433], ["Si", 0.25, 0.75, 0.2433], ["Si", 0.5, 0.0, 0.2433], ["Si", 0.75, 0.25, 0.2433], ["Si", 0.5, 0.5, 0.2433], ["Si", 0.75, 0.75, 0.2433], ["Si", 0.125, 0.375, 0.2027], ["Si", 0.375, 0.125, 0.2027], ["Si", 0.125, 0.875, 0.2027], ["Si", 0.375, 0.625, 0.2027], ["Si", 0.625, 0.375, 0.2027], ["Si", 0.875, 0.125, 0.2027], ["Si", 0.625, 0.875, 0.2027], ["Si", 0.875, 0.625, 0.2027], ["Si", 0.0, 0.25, 0.1622], ["Si", 0.25, 0.0, 0.1622], ["Si", 0.0, 0.75, 0.1622], ["Si", 0.25, 0.5, 0.1622], ["Si", 0.5, 0.25, 0.1622], ["Si", 0.75, 0.0, 0.1622], ["Si", 0.5, 0.75, 0.1622], ["Si", 0.75, 0.5, 0.1622], ["Si", 0.125, 0.125, 0.1216], ["Si", 0.375, 0.375, 0.1216], ["Si", 0.125, 0.625, 0.1216], ["Si", 0.375, 0.875, 0.1216], ["Si", 0.625, 0.125, 0.1216], ["Si", 0.875, 0.375, 0.1216], ["Si", 0.625, 0.625, 0.1216], ["Si", 0.875, 0.875, 0.1216], ["Si", 0.0029, 0.9998, 0.0807], ["Si", 0.2548, 0.244, 0.0809], ["Si", 0.9955, 0.5041, 0.0801], ["Si", 0.2444, 0.7537, 0.0806], ["Si", 0.4954, 0.0049, 0.0791], ["Si", 0.7482, 0.2525, 0.0795], ["Si", 0.5019, 0.4993, 0.0833], ["Si", 0.7432, 0.7543, 0.0815], ["Si", 0.1223, 0.3676, 0.0441], ["Si", 0.3789, 0.1287, 0.0344], ["Si", 0.122, 0.8772, 0.0371], ["Si", 0.3701, 0.6193, 0.0453], ["Si", 0.6265, 0.3836, 0.0403], ["Si", 0.8992, 0.148, 0.0425], ["Si", 0.6078, 0.8691, 0.0397], ["Si", 0.8688, 0.6356, 0.0404], ["Si", 0.0321, 0.2411, 0.9951], ["Si", 0.2238, 0.0239, 0.9972], ["Si", 0.9528, 0.793, 0.0001], ["Si", 0.2733, 0.4703, 0.0081], ["Si", 0.4905, 0.2856, 0.9973], ["Si", 0.7282, 0.9382, 0.9872], ["Si", 0.4948, 0.7254, 0.0017], ["Si", 0.7172, 0.5398, 0.0017], ["O", 0.3887, 0.8441, 0.636], ["Si", 0.0832, 0.1067, 0.7213], ["O", 0.8585, 0.4178, 0.8955], ["O", 0.4601, 0.1235, 0.7662], ["Ge", 0.5782, 0.427, 0.8501], ["Si", 0.1414, 0.4186, 0.5302], ["O", 0.9236, 0.4967, 0.595], ["O", 0.746, 0.1388, 0.8929], ["O", 0.7529, 0.6683, 0.7039], ["Si", 0.7744, 0.3563, 0.7842], ["O", 0.1292, 0.1754, 0.8141], ["O", 0.4877, 0.4635, 0.4377], ["O", 0.06, 0.0813, 0.6746], ["O", 0.3759, 0.3796, 0.9877], ["O", 0.7037, 0.0823, 0.9758], ["O", 0.4757, 0.3407, 0.4999], ["Si", 0.1679, 0.7553, 0.8115], ["Si", 0.6495, 0.268, 0.5957], ["O", 0.1735, 0.4612, 0.7539], ["O", 0.1627, 0.9495, 0.6001], ["O", 0.7902, 0.2937, 0.5785], ["O", 0.9993, 0.759, 0.4891], ["O", 0.3578, 0.8652, 0.8905], ["Si", 0.9921, 0.3866, 0.9129], ["Ge", 0.6375, 0.1423, 0.9321], ["O", 0.5706, 0.9829, 0.4497], ["Ge", 0.8577, 0.5452, 0.7143], ["Si", 0.193, 0.581, 0.9274], ["O", 0.7451, 0.8779, 0.8693], ["O", 0.1629, 0.415, 0.6771], ["O", 0.5656, 0.2705, 0.9546], ["O", 0.6334, 0.2029, 0.638], ["O", 0.3844, 0.0525, 0.8404], ["Si", 0.505, 0.5054, 0.6195], ["Si", 0.7151, 0.6378, 0.4966], ["O", 0.6038, 0.6307, 0.9888], ["O", 0.5062, 0.0764, 0.9109], ["O", 0.9861, 0.97, 0.4509], ["O", 0.6635, 0.047, 0.7207], ["O", 0.21, 0.6274, 0.6225], ["O", 0.7048, 0.4332, 0.8191], ["Si", 0.2971, 0.9409, 0.8537], ["Si", 0.1867, 0.3517, 0.7206], ["O", 0.2008, 0.7301, 0.9282], ["Si", 0.9279, 0.3469, 0.5878], ["O", 0.0022, 0.6101, 0.7099], ["O", 0.797, 0.6476, 0.5365], ["O", 0.4603, 0.5233, 0.8328], ["O", 0.378, 0.8675, 0.4205], ["Ge", 0.7558, 0.0268, 0.8534], ["O", 0.7406, 0.8285, 0.3981], ["O", 0.9302, 0.7446, 0.9556], ["Ge", 0.1446, 0.6061, 0.7332], ["Si", 0.7616, 0.5201, 0.9114], ["O", 0.4096, 0.0584, 0.6822], ["O", 0.7729, 0.6843, 0.6214], ["O", 0.9877, 0.323, 0.9574], ["Si", 0.4862, 0.082, 0.5459], ["O", 0.2152, 0.0548, 0.7359], ["O", 0.7958, 0.6562, 0.8965], ["O", 0.2015, 0.5416, 0.9733], ["O", 0.1279, 0.1326, 0.9823], ["Si", 0.945, 0.8986, 0.491], ["O", 0.2946, 0.7785, 0.5586], ["O", 0.0803, 0.5131, 0.4979], ["O", 0.7717, 0.4977, 0.9592], ["O", 0.6809, 0.064, 0.8098], ["O", 0.1316, 0.1257, 0.419], ["Ge", 0.637, 0.9021, 0.4901], ["Ge", 0.2611, 0.5312, 0.6602], ["O", 0.7125, 0.8591, 0.947], ["O", 0.6543, 0.5025, 0.4947], ["O", 0.5744, 0.9703, 0.5313], ["O", 0.3181, 0.2834, 0.7217], ["Ge", 0.0199, 0.9148, 0.5803], ["O", 0.9803, 0.2549, 0.6226], ["O", 0.5808, 0.5828, 0.6526], ["Ge", 0.3141, 0.9001, 0.5946], ["O", 0.1599, 0.989, 0.8683], ["O", 0.6086, 0.7439, 0.4934], ["O", 0.0484, 0.2837, 0.8838], ["O", 0.2895, 0.2216, 0.8906], ["O", 0.831, 0.1195, 0.6702], ["O", 0.8792, 0.2672, 0.8047], ["O", 0.7976, 0.6562, 0.4556], ["Ge", 0.6212, 0.1229, 0.7628], ["O", 0.8705, 0.9251, 0.0033], ["O", 0.389, 0.4494, 0.6441], ["O", 0.6719, 0.3017, 0.4495], ["Ge", 0.2981, 0.6307, 0.5786], ["Si", 0.3532, 0.2588, 0.4924], ["Ge", 0.3581, 0.1264, 0.7254], ["Si", 0.9506, 0.12, 0.6429], ["O", 0.394, 0.1271, 0.5101], ["O", 0.3081, 0.5264, 0.9019], ["O", 0.8051, 0.4798, 0.6688], ["O", 0.9301, 0.0144, 0.6086], ["O", 0.1407, 0.7273, 0.766], ["O", 0.423, 0.7708, 0.9614], ["O", 0.6254, 0.4818, 0.8962], ["O", 0.2297, 0.3133, 0.5117], ["Si", 0.7241, 0.6071, 0.6597], ["Si", 0.5762, 0.4004, 0.4709], ["O", 0.5282, 0.2738, 0.8541], ["O", 0.2346, 0.5052, 0.5546], ["O", 0.6189, 0.6324, 0.4046], ["O", 0.0423, 0.5857, 0.4238], ["O", 0.9872, 0.7559, 0.5822], ["O", 0.3966, 0.0288, 0.5798], ["Ge", 0.8289, 0.805, 0.9135], ["O", 0.0437, 0.814, 0.8314], ["O", 0.3224, 0.2532, 0.4449], ["O", 0.2659, 0.9521, 0.9569], ["O", 0.2409, 0.3882, 0.8309], ["Ge", 0.4308, 0.164, 0.8742], ["Ge", 0.9795, 0.1463, 0.7984], ["Si", 0.3126, 0.8284, 0.9347], ["O", 0.2091, 0.6353, 0.8361], ["O", 0.5896, 0.4047, 0.5986], ["Ge", 0.1777, 0.2629, 0.855], ["O", 0.2287, 0.7115, 0.4529], ["O", 0.453, 0.5962, 0.585], ["O", 0.2682, 0.6326, 0.7011], ["O", 0.8782, 0.3893, 0.4196], ["Ge", 0.872, 0.6435, 0.5829], ["O", 0.6748, 0.2756, 0.7606], ["O", 0.2774, 0.8551, 0.8153], ["Ge", 0.4738, 0.899, 0.6799], ["Si", 0.025, 0.9304, 0.8607], ["O", 0.8452, 0.4565, 0.7569], ["O", 0.0686, 0.5154, 0.9116], ["Ge", 0.09, 0.6448, 0.4691], ["O", 0.0309, 0.3437, 0.5518], ["Ge", 0.3092, 0.5193, 0.8497], ["O", 0.7967, 0.9098, 0.4922], ["O", 0.981, 0.0601, 0.7549], ["O", 0.9586, 0.901, 0.9017], ["Ge", 0.678, 0.0597, 0.6642], ["O", 0.0025, 0.9611, 0.5305], ["O", 0.0763, 0.2555, 0.7288], ["O", 0.929, 0.0362, 0.8381], ["O", 0.5746, 0.1904, 0.5617]]}, "definitions": "The barrier for holes is the channel's valence edge less the insulator's, and that for electrons is the insulator's conduction edge less the channel's. By our own rule, the glass's valence edge passes over one filled level for every 20 anions, which in oxides usually puts it 0.2 to 0.7 eV under the highest, and with nitrogen can put it further. Its conduction edge passes over up to as many empty levels that are spread over fewer than ten atoms.", "notes_on_the_results": {"why_null": "Most of this design's stacks have no gap, so charge can cross their interfaces and pin the line-up. The mean barriers are left null, as are those of each stack with no gap."}, "run_times": ["r²SCAN and HSE06 on the channel's crystal in our DFT code (8 atoms): 26 s on 16 vCPUs (Intel Xeon).", "melt, quench and vibrations of the glass with PET-MAD, 6 runs (114 atoms): 1,034 to 2,218 s each on 4 vCPUs (AMD EPYC, Intel Xeon).", "r²SCAN relaxation of the glass in our DFT code, 6 runs (114 atoms): 96 to 491 s each on 16 vCPUs (AMD EPYC).", "levels of the glass in our DFT code, once with HSE06 and twice with dielectric-dependent PBE0, 6 runs (114 atoms): 272 to 315 s each on 16 vCPUs (AMD EPYC).", "melt and quench of the insulator on the channel with PET-MAD, 10 runs (230 atoms): 519 to 1,600 s each on 16 vCPUs (AMD EPYC, Intel Xeon).", "r²SCAN relaxation of the stack in our DFT code, 10 runs (230 atoms): 78 to 550 s each on 16 vCPUs (AMD EPYC, Intel Xeon)."]}